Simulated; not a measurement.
{"formula": "La2MgNi16", "space_group": "R3m", "property": "magnetic moments under pressure", "method": {"name": "r²SCAN, from cells of slightly less and more volume with the shape and atoms relaxed, at 0 K", "program": "dft", "known_error": "In our tests of r²SCAN on three strongly magnetic metals, the net moment's fall with pressure was within 12% of the measured one in two of them, but three times too small in YFe₂, and in 29 crystals whose d ln m/d ln V was 1 or more, another meta-GGA found no magnetic order in half, and typically differed by a factor of two in the rest."}, "notes": ["The remaining notes are on the crystal's structure and ground state.", "r²SCAN can give a metal moments that are too large, or that the real one lacks, and can choose the wrong order."], "structure": {"cell": {"a": 8.389, "c": 12.143}, "sites": [["La", "3a", 0, 0, 0], ["La", "3a", 0, 0, 0.3103], ["Mg", "3a", 0, 0, 0.5682], ["Ni", "3a", 0, 0, 0.7633], ["Ni", "9b", 0.164, 0.836, 0.8348], ["Ni", "9b", 0.1681, 0.8319, 0.1493], ["Ni", "9b", 0.1689, 0.8311, 0.4915], ["Ni", "18c", 0.0405, 0.3741, 0.326]], "relaxed_in": "r²SCAN", "starting_structure": "a calculated one from the Alexandria database"}, "values": {"log_moment_slope_with_log_volume": 1.46, "hydrostatic_bulk_modulus_GPa": 150}, "ground_state": {"method": "r²SCAN", "program": "dft", "energy_above_hull_meV_per_atom": 30, "magnetic_order": "ferromagnetic"}, "notes_on_the_results": {"notes": ["With 2% less and more volume (steps of 0.02 in ln V), and the shape and atoms relaxed, in the same magnetic order, the pressure changes by +3.14 and −2.85 GPa, which is a bulk modulus of 150 GPa. Each 1% of volume changes a by 0.34% and c by 0.33%.", "The integral of the spin density's size, which is 0.54 μB per atom, changes by −2.93% when squeezed and by +2.91% when stretched, so d ln m/d ln V is 1.46. The net moment changes by −0.165 and +0.163 μB per formula unit."]}, "run_times": {"this_property": ["r²SCAN relaxation in a fixed cell, 5 runs (19 atoms, 400 k-points, spin-polarised): from 1.8 min (1 step) to 3.5 min (4 steps) on 16 vCPUs (Intel Xeon), summing to 13 min."]}}